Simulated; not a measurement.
{"property": "capture of carriers at a defect's level", "host": "crystalline InGaZnO₄, with Ga and Zn ordered in rows", "formula": "InGaZnO4", "space_group": "P2/m", "defect": "Sn on a site of Ga next to a vacancy of O", "symbol": "Sn_Ga–v_O", "level": "(+3/+2)", "lies_on": "site 2 of O's 4 kinds (1 Ga and 3 In at a mean 2.15 Å in the crystal)", "method": "Every value is calculated by DFT, and not measured, in our plane-wave PAW DFT code. Each is under its method's name: the screened hybrid HSE06; DD-r²SCAN, which is r²SCAN with a share of 1/ε∞ = 0.247 of unscreened exact exchange; the middle-range hybrid HISS; or plain r²SCAN, whose gap is too narrow. The cell has 168 sites, on r²SCAN's lattice, with one mean-value k-point and smooth cutoffs centred on 510 eV (HSE06 and HISS) and 540 eV (DD-r²SCAN and r²SCAN). Each charge's start came from a search of many sites, shapes and spins in r²SCAN and HSE06, on an earlier build. HSE06 relaxed those starts. To find two states that a downhill path joins, one charge's structure is then given the other charge and relaxed. Each method relaxed both states at those spins, and followed each along the line through the minima, with closed shells kept unpolarised. Lower electronic states were searched for at both minima's structures, and not at the other points. The points take a looser SCF tolerance than the default, which moved a test's energy by under 0.2 meV. Where the carrier leaves its orbital on the defect, the difference of the two curves is extended as a straight line. Levels have Kumagai and Oba's correction (Phys. Rev. B 89, 195205), and count from that method's own band edges. The ions beyond the cell are added, as a second vibration that a point charge displaces, to the relaxation energies, Huang–Rhys factors, light, barriers and cross-sections. Cross-sections follow Alkauskas, Yan and Van de Walle (Phys. Rev. B 90, 075202), on each method's anharmonic curves. All take HSE06's electron–phonon coupling with the bands within 26 meV of the edge, uncorrected for the cell's charge, and a point charge's Sommerfeld factor at HSE06's harmonic mean mass. That analysis is by our own code. There is no spin–orbit coupling, dispersion term, vibrational entropy or narrowing of the gap by vibrations.", "lab_check": {"result": "This kind missed most of the marks that were set before it was compared with measurements. Only its levels passed. The figures are HSE06's, mostly for Si, Ge and GaN, and no gate oxide or silicon nitride was checked.", "levels": "Passed in HSE06 and DD-r²SCAN, and missed in the other two. 55 of 57 were found, and missed by 0.13 eV on average (10% of the gap), and by up to 0.67. DD-r²SCAN's missed by 0.13, HISS's by 0.18 and r²SCAN's by 0.28. Differences within a host missed by 0.14 eV, which is 90% of their mean size, though those over 0.2 eV had the right sign in 93% of pairs. The only three in oxides (Ga₂O₃ and ZnO) were all about 0.4 eV too shallow (34 to 71% of their depth). HSE06's gaps of GaN and AlN are 8% too narrow, and the other hybrids' 5 to 16% too wide. Oxides' gaps may be further off.", "relaxation_energies": "Missed. 20 were too large by 0.17 eV on average (53% of the measured mean), as an offset and not a factor, and the other hybrids' were larger still. In GaN about 0.07 eV of that comes from how the measured ones are defined. Changes within a host were good to 28%, and those over 0.1 eV had the right sign in 96% of pairs. Ten phonon energies were 37% too low, largely as they leave out the ions beyond the cell.", "light": "Missed. All 16 energies were too low, by 0.45 eV on average (17%; DD-r²SCAN's missed by 12% and HISS's by 11%) and by up to 1.3 in ZnO, though changes over 0.2 eV within a host all had the right sign. Ten widths in GaN were within 11% on average, but their order was unreliable.", "cross_sections": "Missed badly. 30 of 44 got a value. The 16 that release under three times their relaxation energy were off by a median factor of 10, and by up to 10⁵. The other 14 were off by a median factor of about 6,000, and by up to 10¹⁰ or more, nearly all too low, as were all 7 at attractive centres.", "barriers": "Missed. The cross-sections' own had a value for only 11, which missed by 0.02 eV on average, or as much as their size. Of the 16 classical barriers on the curves, 8 were under 0.1 eV, and the rest were 0.12 to 2.3 eV. So a high barrier or a small cross-section here doesn't show that the real capture is slow."}, "known_error": "A random sample, of 69 levels of 25 defects, was repeated in HSE06 in a cell about twice as large, at one k-point. In gaps over 2 eV the levels moved by 0.3% of the gap on average, the relaxation energies by 1.5% of their mean and the barriers by 5% of theirs. In narrower gaps those were 1.3%, 7% and 27%, the last mostly in a few cases. Cross-sections typically moved under twofold, but at worst by over 10⁵ (in Ge). By the later, fuller set of those repeats, about one in nine distances between the minima, and one in seven Huang–Rhys factors, moved by 10% or more. Searching 26 crossings in all coordinates changed their barriers by about 20% of their mean, and lowered 5 by over 0.1 eV. In a small cell, VASP's HSE06 repeated 172 sums of the two relaxation energies to 0.3% of their mean in the wider gaps, and to 0.5% in the narrower. In one more it ended in another electronic state, and was 55% higher. A barrier that rests on an extended curve is rough. Searching 61 defects again, with three times the random moves, found a lower state at 7 of their 183 stable charges (4%).", "definitions": "Q is the mass-weighted distance along the straight line from the higher charge's minimum (x = 0) to the lower's (x = 1). A charge's relaxation energy is its energy at the other's structure above its own minimum. Its phonon energy is from the cell's curvature along Q about that minimum, and its Huang–Rhys factor counts the phonons in its relaxation. A barrier on the curves is the least classical energy at which the two states meet, with the carrier at its band's edge. Tunnelling or a crossing off the line can make a real activation energy far lower, and a repulsive centre's field adds to it. Marcus's is (released − λ)²/4λ, for the mean relaxation energy λ, where the two are within twofold. A capture is inverted if it releases more than the final charge's relaxation energy. Light's energies are vertical ones, between the level and that band's edge. They're given where they lie in the gap and both charges keep the carrier on the defect, and don't show that it glows. A width is at half height, for a Gaussian. It takes one vibration along the line for all those in the cell, and so is narrower than they would give wherever soft and stiff ones both take part. A cross-section is for direct capture by many phonons alone, into one final structure, and is the coefficient over √(3kT/m), with the density-of-states mass. It leaves out capture through excited or hydrogen-like states, other vibrations, Auger capture and light, so a real one can be far larger. The carrier is taken to be in its band, though many oxides trap holes by themselves. A host's atom between the sites, with an empty site beside it, has sometimes just swung aside by about 1 Å, with its bonds whole. A small v is a vacancy.", "notes_with_values_in_HSE06_unless_they_name_another_method": ["Some of these results are doubtful; see the notes after them."], "band_gap_eV": {"HSE06": 3.02, "DD-r²SCAN": 4.08, "HISS": 4.04, "r²SCAN": 1.79}, "level_above_valence_band_eV": {"HSE06": 1.64, "DD-r²SCAN": 2.14, "HISS": 2.29, "r²SCAN": 0.59}, "distance_between_the_minima_u½Å": {"HSE06": 6.83, "DD-r²SCAN": 7.89, "HISS": 7.33, "r²SCAN": 7.16}, "longest_move_of_an_atom_Å": {"HSE06": 0.65, "DD-r²SCAN": 0.63, "HISS": 0.57, "r²SCAN": 0.71}, "part_of_each_relaxation_energy_from_ions_beyond_the_cell_eV": 0.26, "states": [{"charge": 3, "net_spin_μB": 0, "structure_in_HSE06": "One Sn lies 0.31 Å from a 5-fold site of Ga, with 4 O at 1.91 to 1.98 Å. A 4-fold site of O is empty, 2.25 Å from the Sn.", "relaxation_energy_eV": {"HSE06": 1.53, "DD-r²SCAN": 1.59, "HISS": 1.69, "r²SCAN": 1.32}, "phonon_energy_meV": {"HSE06": 17, "DD-r²SCAN": 15, "HISS": 16, "r²SCAN": 17}, "Huang_Rhys_factor": {"HSE06": 76.0, "DD-r²SCAN": 90.0, "HISS": 93.0, "r²SCAN": 66.0}}, {"charge": 2, "net_spin_μB": 1, "structure_in_HSE06": "One Sn lies on a 5-fold site of Ga, with 4 O at 1.98 to 2.11 Å. A 4-fold site of O is empty, 1.93 Å from the Sn.", "relaxation_is_a_rough_one_from_an_extended_curve_in": "HSE06, DD-r²SCAN, HISS and r²SCAN", "relaxation_energy_eV": {"HSE06": 1.19, "DD-r²SCAN": 1.37, "HISS": 1.42, "r²SCAN": 1.12}, "phonon_energy_meV": {"HSE06": 21, "DD-r²SCAN": 20, "HISS": 20, "r²SCAN": 20}, "Huang_Rhys_factor": {"HSE06": 49.0, "DD-r²SCAN": 61.0, "HISS": 62.0, "r²SCAN": 47.0}}], "electron_capture": {"reaction": "Sn_Ga–v_O(+3) + e⁻ → Sn_Ga–v_O(+2)", "centre": "attractive", "energy_released_eV": {"HSE06": 1.38, "DD-r²SCAN": 1.94, "HISS": 1.75, "r²SCAN": 1.2}, "barrier_rests_on_an_extended_curve_in": "HSE06, DD-r²SCAN, HISS and r²SCAN", "barrier_on_the_curves_eV": {"HSE06": 0.02, "HISS": 0.04, "r²SCAN": 0.0}, "Marcus's_barrier_eV": {"HSE06": 0.0, "DD-r²SCAN": 0.04, "HISS": 0.01, "r²SCAN": 0.0}, "absorbed_light_that_frees_the_carrier_eV": {"HSE06": 2.91, "DD-r²SCAN": 3.53, "HISS": 3.44}, "doubts_on_the_cross_section": "A value over 1.7e-13 cm² passes what s-wave scattering allows at 300 K, so it only shows that the capture is very fast.", "direct_multiphonon_cross_section_at_300_K_cm²": {"HSE06": 1.7e-11, "r²SCAN": 2.8e-11}, "in_HSE06": {"coupling_eV_per_u½Å": 0.13, "coupling_taken_at": "Sn_Ga–v_O(+2)", "Sommerfeld_factor_at_300_K": 21.0, "coefficient_at_300_K_cm³_per_s": 0.0004, "cross_section_cm²": {"150 K": 3.2e-11, "450 K": 1.1e-11}, "its_activation_energy_near_300_K_eV": -0.02}}, "hole_capture": {"reaction": "Sn_Ga–v_O(+2) + h⁺ → Sn_Ga–v_O(+3)", "centre": "repulsive", "energy_released_eV": {"HSE06": 1.64, "DD-r²SCAN": 2.14, "HISS": 2.29, "r²SCAN": 0.59}, "barrier_on_the_curves_eV": {"HSE06": 0.0, "DD-r²SCAN": 0.08, "HISS": 0.08}, "Marcus's_barrier_eV": {"HSE06": 0.01, "DD-r²SCAN": 0.07, "HISS": 0.09, "r²SCAN": 0.08}, "emitted_light_eV": {"HSE06": 0.11, "DD-r²SCAN": 0.55, "HISS": 0.61}, "its_width_at_0_K_eV": {"DD-r²SCAN": 0.43, "HISS": 0.46}, "no_cross_section": "No usable electron–phonon coupling was obtained."}, "agreement_between_methods": {"the_level_lies": {"in the gap's upper half": "HSE06, DD-r²SCAN and HISS", "in the gap's lower half": "r²SCAN"}, "the_lower_barrier_on_the_curves_is": {"neither, within 0.05 eV or both too high": "HSE06, DD-r²SCAN and HISS", "the electron's": "r²SCAN"}, "the_electron's_capture_is": {"inverted": "HSE06, DD-r²SCAN, HISS and r²SCAN"}, "the_hole's_capture_is": {"inverted": "HSE06, DD-r²SCAN and HISS", "not inverted": "r²SCAN"}, "range_of_λ_among_the_hybrids_as_percent_of_its_mean": 13}, "atoms_in_HSE06": {"orbital_that_takes_the_carrier": "By Löwdin's projections at x = 0.5 and one k-point, which can make like atoms differ, it has 25% on Sn1 (mostly s), 7% on O2 (mostly p), 7% on O3 (mostly p), 7% on O1 (mostly p), 6% on In2 (mostly p) and 6% on In3 (mostly p), and 6% on the half of the atoms that is furthest from the defect.", "bonds_and_near_distances_that_change_most_Å_from_+3_to_+2": ["Ga1–O1 3.174 → 2.292", "In3–Sn1 4.184 → 3.833", "In2–Sn1 4.146 → 3.813", "In1–Sn1 4.047 → 3.847", "O4–Sn1 1.978 → 2.107", "O8–Ga2 2.221 → 2.326", "O4–Zn2 2.144 → 2.056", "Ga1–O7 1.806 → 1.891", "Zn1–O4 2.140 → 2.056"], "shortest_distances_between_a_vacancy's_neighbours_Å": ["In–In 3.61 → 3.54 (3.30 in the perfect crystal)", "In–In 3.65 → 3.59 (3.32 in the perfect crystal)", "In–In 3.67 → 3.60 (3.32 in the perfect crystal)", "In–Sn 4.05 → 3.85 (3.63 in the perfect crystal)", "In–Sn 4.15 → 3.81 (3.61 in the perfect crystal)", "In–Sn 4.18 → 3.83 (3.61 in the perfect crystal)"], "columns": "atom | place at x = 0, in Å from the defect's middle | move to x = 1, in Å | moments at x = 0 and 1, in μB | Bader charges likewise", "nearest_atoms": ["Sn1 | 0.00 0.00 -1.12 | 0.00 0.00 0.31 | 0.00 0.35 | 2.43 1.91", "O1 | 1.54 0.90 -0.44 | 0.16 0.10 -0.63 | 0.00 0.11 | -1.28 -1.29", "O2 | 0.01 -1.90 -0.82 | 0.02 -0.09 -0.20 | 0.00 0.11 | -1.30 -1.30", "O3 | -1.64 0.97 -0.84 | -0.06 0.06 -0.18 | 0.00 0.11 | -1.30 -1.30", "O4 | 0.09 0.05 -3.10 | -0.04 -0.03 0.18 | 0.00 -0.01 | -1.32 -1.33", "In1 | 1.84 1.06 2.33 | -0.03 -0.01 0.10 | 0.00 0.04 | 1.95 1.91", "In2 | -1.80 1.03 2.46 | 0.02 -0.02 -0.07 | 0.00 0.05 | 1.93 1.90", "In3 | -0.01 -2.10 2.49 | -0.01 0.04 -0.08 | 0.00 0.04 | 1.93 1.91", "O5 | 1.56 -0.88 3.15 | 0.01 -0.04 0.02 | 0.00 0.02 | -1.28 -1.29", "O6 | 0.01 1.79 3.14 | -0.03 0.03 0.02 | 0.00 0.02 | -1.28 -1.29", "Ga1 | 1.70 0.98 -3.61 | -0.04 -0.02 0.25 | 0.00 0.00 | 1.96 1.99", "Zn1 | -0.04 -2.03 -3.56 | 0.01 0.06 0.14 | 0.00 0.00 | 1.34 1.36", "Zn2 | -1.79 0.98 -3.57 | 0.07 -0.03 0.14 | 0.00 0.00 | 1.34 1.35", "O7 | 1.63 0.94 -5.41 | -0.02 -0.01 0.16 | 0.00 0.00 | -1.33 -1.33", "O8 | 1.74 1.00 5.55 | 0.00 0.01 -0.06 | 0.00 0.00 | -1.33 -1.34", "Ga2 | 1.71 0.97 7.77 | -0.01 0.01 0.04 | 0.00 0.00 | 1.99 1.99"]}, "curves_in_HSE06": {"columns": "x | Q in u½Å | the cell's energy in eV above its own minimum, of Sn_Ga–v_O(+3) | of Sn_Ga–v_O(+2). Brackets mark a point that the curve leaves out, as one charge's electrons are changing their state there or before it, and a dash one that wasn't obtained.", "points": ["-1.00 | -6.83 | 2.613 | (3.633)", "-0.76 | -5.21 | 1.418 | (2.509)", "-0.53 | -3.63 | 0.633 | (1.744)", "-0.31 | -2.12 | 0.194 | (1.273)", "0.00 | 0.00 | 0.000 | (0.890)", "0.17 | 1.14 | 0.042 | 0.729", "0.33 | 2.28 | 0.155 | 0.559", "0.50 | 3.41 | 0.327 | 0.375", "0.67 | 4.55 | 0.561 | 0.196", "0.83 | 5.69 | 0.869 | 0.057", "1.00 | 6.83 | 1.270 | 0.000", "1.27 | 8.68 | 2.166 | 0.211", "1.44 | 9.86 | 2.930 | 0.648", "1.62 | 11.03 | (3.936) | 1.470", "1.77 | 12.06 | (5.196) | 2.695"]}, "host_crystal": {"primitive_cell_Å": ["6.6346 0.0248 0.0275", "-1.6479 2.8543 0.0000", "1.6985 0.9806 8.6074"], "supercell_matrix": [[-2, -3, 1], [0, 3, -1], [-1, -3, -1]], "nearest_image_Å": 13.2, "means_over_directions_in_r²SCAN": {"optical_permittivity": 4.05, "static_permittivity": 11.9, "mean_longitudinal_optical_phonon_meV": 70}, "masses_of_one_band_and_valley_in_HSE06": {"electron": {"density_of_states": 0.25, "harmonic_mean": 0.25}, "hole": {"density_of_states": 2.1, "harmonic_mean": 1.7}}}, "notes_on_the_results": {"notes_with_values_in_HSE06_unless_they_name_another_method": ["This Sn_Ga–v_O(+2) lies 0.38 eV above the lowest that was found at that charge, which lies on site 1 of O's 4 kinds (2 Ga and 2 Zn at a mean 1.99 Å in the crystal). The level between the two charges' lowest states, which needs a change of site, is at 1.27 eV from the valence band's edge.", "Sn_Ga–v_O(+2) is never the lowest charge (a negative U), by at least 0.14 eV: +3 and +1 are equal at 1.13 eV from the valence band's edge, though their lowest states and its own aren't all on one kind of site.", "In the search for starts this pair at +3 and +2 lay above its separated parts at every Fermi level, so there it isn't bound, and would last only while they can't move.", "In HSE06, DD-r²SCAN and r²SCAN an atom moves by over 0.6 Å, so one straight vibration describes the change only roughly.", "In DD-r²SCAN and HISS an atom ended over 0.25 Å from its start, so the values are for another structure than HSE06's."]}, "run_times": ["HSE06 relaxation and search for lower electronic states in our DFT code, 4 runs (167 atoms): 27 to 32 s each on one H200.", "HSE06 in our DFT code: both charges' relaxations, the points of both curves, and the searches for lower electronic states (167 atoms): 215 s on one H200.", "HSE06 relaxation of the perfect supercell, and band edges in the primitive cell, in our DFT code (168 atoms): 20 s on one H200.", "HSE06 electron–phonon couplings with the band edges in our DFT code (167 atoms): 144 s on one H200.", "DD-r²SCAN in our DFT code: both charges' relaxations, the points of both curves, and the searches for lower electronic states (167 atoms): 316 s on one H100.", "DD-r²SCAN relaxation of the perfect supercell, and band edges in the primitive cell, in our DFT code (168 atoms): 27 s on one H200.", "HISS in our DFT code: both charges' relaxations, the points of both curves, and the searches for lower electronic states (167 atoms): 342 s on one H200.", "HISS relaxation of the perfect supercell, and band edges in the primitive cell, in our DFT code (168 atoms): 41 s on one H200.", "r²SCAN in our DFT code: both charges' relaxations, the points of both curves, and the searches for lower electronic states (167 atoms): 1,144 s on 32 vCPUs (Intel Xeon).", "r²SCAN relaxation of the perfect supercell, and band edges in the primitive cell, in our DFT code (168 atoms): 18 s on 32 vCPUs (AMD EPYC)."]}